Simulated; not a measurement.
{"formula": "KNa2NbBr8", "space_group": "P-1", "property": "refractive index and optical absorption", "method": {"name": "r²SCAN+rVV10 by independent particles, moved to HSE06's gap, without excitons, local fields, phonons or spin–orbit coupling", "program": "dft", "known_error": "In our tests on 54 crystals with direct gaps over 1.2 eV, it missed the refractive index measured below the gap by 3% on average, while Abbe numbers were about a quarter too high, and absorption near the edge was often only half the measured."}, "notes": ["The onsets share the error of HSE06's gap. We have no test on such crystals, and in our tests on other compounds of early transition metals HSE06 was usually wider than the measured gap, mostly an edge of absorption, by 0.4 to 1.0 eV.", "Coordinates of k are in the reciprocal axes of the conventional cell."], "caution": "The crystal's structure or ground state is in some doubt; see the notes after the results.", "structure": {"cell": {"a": 6.911, "b": 6.35, "c": 9.158, "alpha": 114.46, "beta": 91.17, "gamma": 99.93}, "sites": [["K", "1a", 0, 0, 0], ["Na", "2i", 0.5269, 0.2023, 0.8047], ["Nb", "1b", 0, 0, 0.5], ["Br", "2i", 0.0216, 0.6774, 0.2202], ["Br", "2i", 0.1587, 0.7836, 0.6315], ["Br", "2i", 0.3357, 0.2192, 0.4925], ["Br", "2i", 0.432, 0.2989, 0.1194]], "relaxed_in": "r²SCAN+rVV10", "starting_structure": "a calculated one from the Alexandria database"}, "values": {"refractive_index_at_long_wavelengths": 2.24, "electronic_permittivity": 5.0, "refractive_index_at_589_nm": 2.64, "refractive_index_at_589_nm_by_polarisation": {"at 43° from c": 2.41, "at 23° from b": 2.28, "at 47° from c": 3.19}, "birefringence_at_long_wavelengths": 0.098, "birefringence_at_589_nm": 0.915, "abbe_number": null, "onset_of_direct_absorption_at_1_per_μm_eV": 1.69, "onset_above_band_gap_eV": 0.09, "onset_of_direct_absorption_at_10_per_μm_eV": 1.83, "direct_absorption_at_589_nm_per_μm": 24, "efficiency_of_an_ideal_solar_cell_0.5_μm_thick_by_direct_absorption_percent": 27.4}, "ground_state": {"method": "r²SCAN+rVV10", "program": "dft", "energy_above_hull_meV_per_atom": 80, "magnetic_order": "none"}, "notes_on_the_results": {"notes": ["Every transition is moved up by 0.58 eV, which makes the least direct gap 1.63 eV, as in HSE06. The band gap in HSE06 is 1.60 eV, and without phonons nothing is absorbed between the two.", "The transition across r²SCAN+rVV10's least direct gap, at the zone-boundary point k = (0, 0, 0.5), is forbidden or nearly so: its Kane energy 2|p|²/m is under 0.01 eV. No transition at that point up to 3.0 eV higher has a mean Kane energy of 1 eV.", "Some polarisation reaches 1 per μm at 1.68 eV, and at 1.76 eV all of them do, a spread of 0.08 eV. The first polarisation lies at 45° from b and the last at 41° from c, 78° apart.", "Up to 9 eV, the mean ε₂, smoothed by 0.1 eV, has 6 peaks, of which the lowest in energy and the most prominent are 4.9 at 2.1 eV, 3.3 at 2.8 eV, 2.4 at 5.9 eV and 3.4 at 7.4 eV.", "Light of 589 nm lies above the direct gap, so the index there is the real part of a complex one, which we haven't tested and which can change fast with the wavelength. The mean index doesn't rise from 656 nm to 486, where it is 2.84 and 2.12, so it has no Abbe number.", "Sunlight (AM1.5G) offers 25.5 mA/cm² above the band gap of 1.60 eV, of which a film 500 nm thick on a mirror, with no reflection at its front, absorbs 22.9. With only the radiative loss of a perfect absorber with that gap, a film's efficiency would be 27.4%.", "The remaining notes are on the crystal's structure and ground state.", "The crystal's relaxation moved far from the starting structure.", "At its size, the gap in r²SCAN+rVV10 is typically 20 to 40% too narrow, by our tests, and can be under half the real one."]}, "run_times": {"this_property": ["HSE06 single point with band energies (12 atoms, 48 k-points, bands at 5 k-points): 27 s on 32 vCPUs (Intel Xeon).", "r²SCAN+rVV10 single point with independent-particle optics (12 atoms, 60 k-points, 117 bands, k·p interpolation between the k-points): 16 s on 16 vCPUs (AMD EPYC).", "r²SCAN+rVV10 single point with independent-particle optics (12 atoms, 60 k-points, 1 k-point for the optics, 25 empty bands): 11 s on 16 vCPUs (AMD EPYC).", "Together these used 22 vCPU-minutes."]}}